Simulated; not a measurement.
{"formula": "BaSnH2Cl8", "space_group": "P-1", "property": "Bader charges", "method": {"name": "r²SCAN+rVV10, with Bader's analysis of the density", "program": "our DFT code", "known_error": "In our tests on over 100 crystals, our DFT code's and VASP's mean charges of an element differed by 0.01 e in the median, and by about 0.3 e at most, in perchlorates, where our DFT code's match a calculation with all the electrons."}, "notes": ["Sites are numbered by element in the order of the structure's list, and are given only where an element's atoms differ by 0.05 e or more.", "A Bader charge is not an oxidation state: in a salt it's usually smaller, and in an alloy it also counts how the atoms share the space.", "Our own script averages the atoms' charges, and gives any maximum of the density on a bond between two like atoms of a non-metal or metalloid to those atoms.", "The values leave out spin–orbit coupling.", "The remaining notes are on the crystal's structure and ground state.", "The gap of a halide in r²SCAN+rVV10 is typically 25 to 35% too narrow, by our tests."], "structure": {"cell": {"a": 6.083, "b": 6.598, "c": 8.601, "alpha": 82.53, "beta": 66.31, "gamma": 77.48}, "sites": [["Ba", "1a", 0, 0, 0], ["Sn", "1b", 0, 0, 0.5], ["H", "2i", 0.2817, 0.588, 0.7296], ["Cl", "2i", 0.2268, 0.1398, 0.6267], ["Cl", "2i", 0.224, 0.6531, 0.5142], ["Cl", "2i", 0.304, 0.0602, 0.2063], ["Cl", "2i", 0.3036, 0.5434, 0.8797]], "relaxed_in": "r²SCAN+rVV10", "starting_structure": "a calculated one from the Alexandria database"}, "values": {"mean_charges_e": {"Ba": 1.66, "Sn": 2.14, "H": 0.4, "Cl": -0.57}, "charges_of_unlike_sites_e": {"Cl1": -0.63, "Cl2": -0.56, "Cl3": -0.67, "Cl4": -0.45}, "mean_basin_volumes_Å3": {"Ba": 28.4, "Sn": 12.4, "H": 3.2, "Cl": 31.6}}, "ground_state": {"method": "r²SCAN+rVV10", "program": "our DFT code", "energy_above_hull_meV_per_atom": 53, "magnetic_order": "none"}, "notes_on_the_results": {"notes": ["The basins leave out 3% of the cell, where the density is under 0.001 electrons per bohr³."]}, "run_times": {"this_property": ["Our DFT code, r²SCAN+rVV10 single point with Bader charges (12 atoms, 144 k-points): 17 s on 16 vCPUs (Intel Xeon)."]}}